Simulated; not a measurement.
{"formula": "Sc4GeSeS2", "space_group": "P2/m", "property": "electric field gradients and quadrupole couplings", "method": {"name": "r²SCAN", "program": "dft", "known_error": "In our tests on 74 crystals, 83 quadrupole couplings of various elements lay typically 10% from the measured ones, and within 25% four times in five, though small ones can be far off."}, "notes": ["The gradients are for atoms at rest. Vzz is the tensor's principal value of largest size. A coupling is the size of eQVzz/h, for the isotope's tabulated quadrupole moment Q (Stone, IAEA, INDC(NDS)-0833, 2021). A site's number counts its element's sites in the structure's order."], "caution": "Some of these results are doubtful; see the notes after them.", "values": {"sites": {"Sc1": {"Vzz_1e21_V_per_m2": -1.52, "asymmetry": 0.1, "Vzz_axis": "along its bonds to Ge and S", "isotope": "45Sc", "quadrupole_coupling_size_MHz": 8.07, "highest_NQR_line_MHz": 1.73}, "Sc2": {"Vzz_1e21_V_per_m2": 1.76, "asymmetry": 0.21, "Vzz_axis": "along its bonds to S and Se", "isotope": "45Sc", "quadrupole_coupling_size_MHz": 9.38, "highest_NQR_line_MHz": 2.0}, "Ge": {"Vzz_1e21_V_per_m2": 0.82, "asymmetry": 0.33, "isotope": "73Ge", "quadrupole_coupling_size_MHz": 3.9, "highest_NQR_line_MHz": 0.644}, "Se": {"Vzz_1e21_V_per_m2": 2.01, "asymmetry": 0.48}, "S1": {"Vzz_1e21_V_per_m2": -1.02, "asymmetry": 0.4, "isotope": "33S", "quadrupole_coupling_size_MHz": 1.72, "highest_NQR_line_MHz": 0.882}, "S2": {"Vzz_1e21_V_per_m2": -1.14, "asymmetry": 0.35, "isotope": "33S", "quadrupole_coupling_size_MHz": 1.92, "highest_NQR_line_MHz": 0.978}}}, "structure": {"cell": {"a": 6.548, "b": 3.775, "c": 6.592, "beta": 109.29}, "sites": [["Sc", "2m", 0.2615, 0, 0.7663], ["Sc", "2n", 0.252, 0.5, 0.2435], ["Ge", "1a", 0, 0, 0], ["Se", "1f", 0, 0.5, 0.5], ["S", "1e", 0.5, 0.5, 0], ["S", "1g", 0.5, 0, 0.5]], "relaxed_in": "r²SCAN", "starting_structure": "a calculated one from the Alexandria database"}, "ground_state": {"method": "r²SCAN", "program": "dft", "energy_above_hull_meV_per_atom": 19, "magnetic_order": "none"}, "notes_on_the_results": {"notes": ["At Ge, Se, S1 and S2, a coarser mesh of k-points may change the gradient by up to a quarter, or by 0.04 × 10²¹ V/m² where it is small."]}, "run_times": {"this_property": ["r²SCAN single point with electric field gradients, 2 runs (8 atoms): 16 s (1,170 k-points) and 37 s (2,574 k-points) on 16 vCPUs (AMD EPYC)."]}}